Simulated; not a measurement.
{"formula": "AgIrBr2F4", "space_group": "P-1", "property": "altermagnetism and spin splitting", "method": {"name": "r²SCAN", "program": "dft", "known_error": "Its classing of a given order agreed with a second analysis for all 137 antiferromagnets in our tests, so it is as sure as the calculated order and structure."}, "notes": ["These values belong to the calculated collinear order, which may well not be the real one, and another order would have others.", "The values leave out spin–orbit coupling.", "The remaining notes are on the crystal's structure and ground state.", "The crystal's structure is within 0.1 Å of space group C2/m.", "Without a U, r²SCAN can turn an insulating oxide or halide with moments into a metal.", "The magnetic orders were compared without spin–orbit coupling, which is strong on Ir, and can change which is lowest.", "r²SCAN can give a metal moments that are too large, or that the real one lacks, and can choose the wrong order."], "values": {"is_altermagnet": false, "largest_spin_moment_within_a_sphere_μB": 0.64}, "structure": {"cell": {"a": 5.142, "b": 6.071, "c": 5.871, "alpha": 90.78, "beta": 112.78, "gamma": 117.63}, "sites": [["Ag", "1a", 0, 0, 0], ["Ir", "1g", 0, 0.5, 0.5], ["Br", "2i", 0.2687, 0.7454, 0.2529], ["F", "2i", -0.0091, 0.7874, 0.627], ["F", "2i", 0.4204, 0.6256, 0.7832]], "relaxed_in": "r²SCAN", "starting_structure": "a calculated one, made by putting other elements into a structure from the Materials Project or the Crystallography Open Database and relaxing it with the learned potential PET-OMat"}, "ground_state": {"method": "r²SCAN", "program": "dft", "energy_above_hull_meV_per_atom": 7, "magnetic_order": "antiferromagnetic"}, "notes_on_the_results": {"notes": ["In the calculated order, spins are opposed in all of the Ir–Ir pairs at 5.14 Å and in half at 5.87 Å. The real crystal's pattern can be another.", "It isn't an altermagnet, since a translation takes one spin's atoms to the other's, which makes the two spins' bands the same at every k-point. None of the orders that were searched is one."]}}